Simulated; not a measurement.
{"formula": "SmNbO4", "space_group": "C2/c", "property": "relaxed structure and formation energy", "method": {"name": "r²SCAN", "program": "our DFT code", "known_error": "On compounds of trivalent lanthanides with 4f in the core in our tests, it missed measured volumes by 1.5% and five formation enthalpies by 0.1 eV per atom on average. Its competing phases and elements may have used one too. Put on one zero, their energies agreed within 0.13 meV per atom in nine of ten, but about one magnetic run in fifty ended in another state."}, "notes": ["A learned potential took the relaxation's first steps, and DFT finished it. No distortion of lower symmetry was looked for, except any that an order of spins or orbitals brings, so the crystal may be unstable against one.", "The hull is built from a list of measured and predicted phases of these elements, in the same method. Most of those were relaxed by a learned potential and then loosely by DFT, which in a few left the potential's cell as it was.", "A label such as O1 counts that element's sites, in the structure's order.", "The formation energy is relative to rhombohedral Sm, bcc Nb and O₂ molecules.", "Sm is calculated as trivalent, with its 4f electrons held in the core, so their moment and levels are left out. Its PAW file is pslibrary's, regenerated with an added f projector that was set by agreement with VASP.", "Holding 4f in the core leaves false steps in formation energy from one lanthanide to the next. In our tests against measurement, and relative to La₂O₃, the sesquioxides in plain r²SCAN are bound too weakly by 0.4 eV for each Pr, 0.25 for Nd and 0.1 for Sm, and too strongly by up to 0.1 for Tb to Er and 0.2 for Tm. Gd's and Lu's, with 4f in the valence, are 0.15 and 0.2 too weak on that scale. The steps are smaller in alloys. The energy above the hull mostly cancels these steps. A frozen 4f shell overstates the lanthanides' contraction. In our r²SCAN tests against measured cells, insulators' volumes were typically 2% too large with Pr or Nd and 1 to 2% too small with Dy to Tm, against 0.5% too large with Y, La or Lu. Sm's empty 4f level may really lie below the conduction band, and narrow the gap.", "The gap in r²SCAN is usually too narrow, unless a real 4f level lies inside it."], "values": {"formation_energy_eV_per_atom": -3.437, "energy_above_hull_meV_per_atom": 0, "band_gap_eV": 4.19, "gap_is_direct": false, "least_direct_gap_eV": 4.3, "density_g_per_cm3": 6.57, "volume_Å3_per_atom": 12.94, "magnetic_order_without_4f_moments": "none", "dimensions_of_bonding": 3, "is_polar": false, "nearest_neighbours_Å": {"Nb–O": 1.85, "Sm–O": 2.38}, "neighbours": {"Sm": "8 O at 2.38 to 2.46 Å [SmO₈ triangular dodecahedron]", "Nb": "6 O (2 at 1.85, 2 at 1.91 and 2 at 2.52 Å) [2 more O at 3.10 Å]", "O1": "1 Nb at 1.85 Å and 2 Sm at 2.38 and 2.43 Å", "O2": "2 Nb at 1.91 and 2.52 Å and 2 Sm at 2.40 and 2.46 Å"}, "shortest_distances_of_other_pairs_Å": {"Nb–Nb": 3.53, "Sm–Nb": 3.61, "Sm–Sm": 3.83}, "lowest_mixture_of_other_formulas": [{"formula": "Sm3NbO7", "space_group": "C222_1", "share_of_atoms": 0.611, "formation_energy_eV_per_atom": -3.58, "structure_is_from": "the Materials Project"}, {"formula": "Nb2O5", "space_group": "C2/c", "share_of_atoms": 0.389, "formation_energy_eV_per_atom": -2.889, "structure_is_from": "the Materials Project"}], "energy_above_that_mixture_meV_per_atom": -125}, "measured": ["The measured band gap is 4.95 eV, from a fit that includes excitons, at room temperature, by diffuse reflectance, on a powder, taken here to be of the form with space group C2/c (Garg et al., The Journal of Physical Chemistry Letters, 2023). The calculation holds the 4f electrons of Sm in the core, and so leaves out their levels, which may set a measured gap.", "A measured gap includes the effects of vibrations and of spin–orbit coupling, which usually narrow it, and an optical one is lower again by the exciton's binding. Where the gap is indirect, a value that isn't said to be direct or indirect may be the lowest direct gap.", "Measured: band gap 4.95 eV (monoclinic fergusonite, powder, UV-vis diffuse reflectance)."], "structure": {"cell": {"a": 7.204, "b": 11.203, "c": 5.151, "beta": 131.66}, "sites": [["Sm", "4e", 0, 0.1285, 0.25], ["Nb", "4e", 0, 0.6075, 0.25], ["O", "8f", 0.1553, 0.2916, 0.6604], ["O", "8f", 0.2437, 0.4671, 0.1927]], "relaxed_in": "r²SCAN", "before_relaxation": {"source": "a calculated one from the Materials Project", "space_group": "C2/c", "cell": {"a": 7.21, "b": 11.226, "c": 5.167, "beta": 131.41}, "sites": [["Sm", "4e", 0, 0.1289, 0.25], ["Nb", "4e", 0, 0.606, 0.25], ["O", "8f", 0.1562, 0.2908, 0.6606], ["O", "8f", 0.2443, 0.4679, 0.1991]]}}, "notes_on_the_results": {"notes": ["Through its 8 O, Sm shares edges with 4 Sm and 4 Nb, and corners with 4 Nb. Through its 6 O, Nb shares edges with 4 Sm and 2 Nb, and corners with 4 Sm.", "Another structure of this formula, one built by analogy with a form of NdNbO₄, in space group I4_1/a, lies 2 meV per atom above the crystal, which counts as a tie, and has nearly the same volume.", "The relaxed crystal is itself among the listed phases, one from the Materials Project, and the Materials Project or the COD lists a sample in its space group.", "No moments survive from a start with parallel spins.", "The band gap is indirect, from Γ to the zone-boundary point k = (0, 1, 0). The least direct gap lies at the zone-boundary point k = (0, 1, 0). Here k is in the reciprocal axes of the conventional cell."]}, "run_times": {"relaxation_and_ground_state": ["The learned potential PET-OMat, first guess at the structure, which DFT may not use (12 atoms): 9 s on 4 vCPUs (AMD EPYC).", "Our DFT code, r²SCAN single point, 2 runs (12 atoms): 6 s (60 k-points, spin-polarised) and 9 s (245 k-points) on 4 vCPUs (AMD EPYC).", "Our DFT code, r²SCAN relaxation (12 atoms, 60 k-points, 7 steps): 9 s on 4 vCPUs (AMD EPYC).", "Our DFT code, r²SCAN single point with band energies (12 atoms, 60 k-points, bands at 111 k-points): 6 s on 16 vCPUs (AMD EPYC).", "Our DFT code, r²SCAN single point with band energies (12 atoms, 60 k-points, bands at 10 k-points): 5 s on 4 vCPUs (AMD EPYC).", "Together these used 4.1 vCPU-minutes."]}}